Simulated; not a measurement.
{"step": "CH3C(CH2)NCH* → CH2C(CH2)NCH* + H*", "face": "CoSi₂(111)", "about": "Part of a network of reactions for the thermal atomic layer deposition of CoSi2 on itself. The slab was cut from the crystal at rev-vdW-DF2's lattice (a = 5.349 Å), and is 10.7 Å thick, with its lowest 50% of atoms held and Si outermost. In rev-vdW-DF2 it had the lowest surface energy of 18 endings of 9 low-index faces that aren't polar, each in its smallest cell, at chemical potentials midway between those of the film's equilibria with its two neighbouring solids. In rev-vdW-DF2's tests of this slab with Cl, CO and an adatom, a finer k-mesh than the energies' moved an energy of adsorption by up to 0.02 eV (1.6%), a wider cell (where the site was the same) by 0.01 eV (1.2%), and more held layers by 0.09 eV (7.5%), where the percentages are of those energies' mean size.", "method": "Plane-wave PAW DFT in our DFT code. rev-vdW-DF2 made the structures and vibrations, from starts that learned potentials proposed, and r²SCAN+rVV10, optB88-vdW and RPBE are single points on those structures. optB88-vdW is close kin to rev-vdW-DF2, so their agreement shows little, and RPBE has no dispersion, so it binds large fragments too weakly. A star marks what is adsorbed. Each fragment is alone in its cell on a clean face, where a film that grows is crowded and rough. Energies are electronic, with no zero-point energy unless they say so. The slab is Co36Si72, with its lowest 54 atoms held, in a cell of 1.12 nm² by 27.5 Å, with a dipole correction. Its k-mesh is 2×2 shifted for structures and 3×3 shifted for energies, which are extrapolated from a Gaussian smearing of 0.2 eV. Each energy had a search for lower electronic states. rev-vdW-DF2's also tested for a magnet, and the other methods have spin only where it found one. Wavenumbers are with the slab held still, so by the reduced mass the stretch of a bond to one of its atoms is too low, by up to about half where that atom is much the lighter. Reactants and products are each at their lowest found, and apart, from runs that aren't among those timed here. Atoms count as bonded within 1.22 times the sum of their covalent radii plus 0.1 Å, and hollows of different stacking aren't told apart.", "search": "The learned potential PET-MAD began 18 scans and 40 guesses with the bonds half made, and refined the lowest, which it also tried at 24 other places. Another learned potential climbed from 32 copies of the lowest tops. DFT tried 3 of the lowest paths, and a lower one may exist. Moves between sites and conformers are taken to be faster than the step. One calculator jumped between all these structures, which is the likely cause of any warning on its trajectory's energy.", "known_errors": ["Against 15 barriers of small molecules on Ru, Rh, Ir and NiAl, derived from measurements (three are those of functionals that match molecular beams, one of them RPBE), the mean absolute error was 0.41 eV (46% of the mean size) in rev-vdW-DF2, 0.50 (55%) in r²SCAN+rVV10, 0.35 (39%) in optB88-vdW and 0.16 (18%) in RPBE. On average rev-vdW-DF2 put the 7 from the gas 0.56 eV (77%) too low, the 5 splittings on the surface 0.29 eV (31%) too low and the 3 recombinations 0.28 eV (22%) too high. In rev-vdW-DF2, 29 differences between them of over 0.2 eV (0.87 on average) were 58% off, and 86% had the right sign. So rev-vdW-DF2 missed our pass mark (0.2 eV and 25%, with differences under 50% off and 85% right in sign). RPBE met it. Trends between faces are barely tested. No measured case had a halogen, a precursor or a large ligand, or was on Mo or a silicide.", "A random 162 steps were searched again on PET-MAD alone, about three times as hard and from another seed. In rev-vdW-DF2 its top was over 0.1 eV lower (about 14% of a typical barrier) in 24, and that much higher in 11. Only 10 of the lower ones were converged saddles that lead to the products, and those were at most 0.5 eV lower.", "As a test of the program alone, VASP made r²SCAN+rVV10 single points on the same structures for 1099 steps of smaller fragments without spin. Its barriers differed from our DFT code's by a mean 0.004 eV (0.6% of their mean size), and by at most 0.03."], "outcome": "The top is a saddle that was converged on DFT's forces, with a negative curvature along its mode. DFT relaxations from its two sides gave the structures before and after it. Those could stop at 0.05 eV/Å, so either may be a shelf and no true minimum.", "top_above_the_reactants_eV": {"rev-vdW-DF2": 1.01, "r²SCAN+rVV10": 1.15, "optB88-vdW": 1.08, "RPBE": 1.32, "range": "0.31 eV, 27% of their mean size (0.14 eV without RPBE)"}, "reaction_energy_eV": {"rev-vdW-DF2": 0.09, "r²SCAN+rVV10": -0.06, "optB88-vdW": 0.17, "RPBE": 0.43, "range": "0.49 eV, 261% of their mean size (0.23 eV without RPBE)", "signs": "differ"}, "rates": {"about": "By transition-state theory, at kT/h over the highest in free energy of the top and the two sides, with no tunnelling, diffusion or count of equivalent paths. Where two fragments meet, a constant is per site, and is to be multiplied by both coverages. The adsorbate's atoms vibrate harmonically on a rigid slab, with imaginary modes and those under 50 cm⁻¹ raised to that, which understates the entropy of what is loosely bound.", "°C": [200, 300, 400], "forward": {"rev-vdW-DF2_zero_point_change_to_the_top_eV": -0.19, "rev-vdW-DF2_prefactor_over_the_top_at_300_°C_per_s": "4.3e+11", "log10_rate_constant_per_s": {"rev-vdW-DF2": [2.8, 4.4, 5.5], "r²SCAN+rVV10": [1.3, 3.1, 4.4], "optB88-vdW": [2.1, 3.8, 5.0], "RPBE": [-0.5, 1.6, 3.2], "range": [3.3, 2.8, 2.3], "range_without_RPBE": [1.5, 1.3, 1.1]}}, "backward": {"rev-vdW-DF2_zero_point_change_to_the_top_eV": -0.09, "rev-vdW-DF2_prefactor_over_the_top_at_300_°C_per_s": "6.3e+12", "log10_rate_constant_per_s": {"rev-vdW-DF2": [4.0, 5.6, 6.7], "r²SCAN+rVV10": [0.9, 3.0, 4.5], "optB88-vdW": [4.0, 5.6, 6.7], "RPBE": [4.3, 5.8, 6.9], "range": [3.4, 2.8, 2.4], "range_without_RPBE": [3.1, 2.6, 2.2]}}}, "in_rev-vdW-DF2": {"apart": {"CH3C(CH2)NCH*": "C to 1 Co and 1 Si; C to 1 Si", "CH2C(CH2)NCH*": "C to 1 Co and 1 Si; N to 1 Co and 1 Si; C to 1 Si", "H*": "H to 1 Co and 1 Si"}, "along_the_path": {"before": {"eV_against_the_top_on_the_structures_mesh": -0.83, "parting_C8–H11_Å": 1.1, "bonded": "C to 1 Co and 1 Si; N to 1 Si; C to 1 Si"}, "top": {"eV_against_the_top_on_the_structures_mesh": 0.0, "parting_C8–H11_Å": 1.65, "bonded": "C to 1 Co and 1 Si; N to 1 Si; C to 1 Si; H to 1 Co"}, "after": {"eV_against_the_top_on_the_structures_mesh": -0.27, "parting_C8–H11_Å": 2.7, "bonded": "C to 1 Co and 1 Si; N to 1 Si; C to 1 Si; H to 1 Co and 1 Si"}}, "at_the_top": {"bonds_to_the_slab_Å": {"C1–Si(s)": [1.91], "C1–Co(s)": [2.05], "N3–Si(s)": [1.83], "C5–Si(s)": [2.04], "H11–Co(s)": [1.77]}, "own_bonds_Å": {"C1–N3": 1.45, "N3–C4": 1.39, "C4–C5": 1.47, "C4–C8": 1.39}, "bader_charge_e": -1.93, "bader_charges_e": {"C1": -0.47, "N3": -1.37, "C4": 0.41, "C5": -0.48, "C8": -0.1}, "work_function_eV": {"clean": 5.15, "with_it": 4.7}, "d_band_centre_of_the_bonded_atoms_when_clean_eV": -1.26, "largest_move_of_a_slab_atom_Å": 0.13, "wavenumbers_cm-1": "863i 139 169 243 279 347 383 394 488 540 573 590 607 730 741 805 842 899 930 943 1018 1024 1098 1187 1286 1351 1409 1485 2938 2986 3043 3049 3140", "structure_Å": "C1 0.00 0.00 1.21; H2 -0.27 0.71 2.01; N3 1.16 -0.80 1.55; C4 1.23 -2.01 2.21; C5 0.18 -3.02 2.02; H6 -0.85 -2.64 2.08; H7 0.30 -3.89 2.69; C8 2.51 -2.44 2.55; H9 2.65 -3.43 2.99; H10 3.31 -1.72 2.69; H11 2.81 -2.79 0.96; Co(s) 0.43 0.72 -0.66; Si(s) -1.47 -0.49 0.09; Si(s) 2.23 -0.49 0.10; Si(s) 0.39 -3.67 0.09; Co(s) 2.35 -2.67 -0.75"}}, "run_times": ["a search for a fragment's poses with the learned potential PET-MAD (119 atoms): 821 s on 16 vCPUs (AMD EPYC).", "a search for a step's saddles with the learned potential PET-MAD (119 atoms): 1,756 s on 16 vCPUs (AMD EPYC).", "rev-vdW-DF2 search for a saddle and its ends in our DFT code, with the learned potential PET-MAD choosing the steps, 2 runs (119 atoms): 358 to 864 s each on 16 vCPUs (AMD EPYC).", "rev-vdW-DF2 relaxation of a slab in our DFT code (108 atoms): 32 s on 16 vCPUs (AMD EPYC).", "rev-vdW-DF2 single point on a slab in our DFT code, with a search for lower electronic states, 3 runs (108 to 119 atoms): 19 to 675 s each on 16 vCPUs (AMD EPYC, Intel Xeon).", "r²SCAN+rVV10 single point on a slab in our DFT code, with a search for lower electronic states, 2 runs (108 to 119 atoms): 115 to 190 s each on 16 vCPUs (AMD EPYC).", "optB88-vdW single point on a slab in our DFT code, with a search for lower electronic states, 2 runs (108 to 119 atoms): 45 to 57 s each on 16 vCPUs (AMD EPYC).", "RPBE single point on a slab in our DFT code, with a search for lower electronic states, 2 runs (108 to 119 atoms): 34 to 65 s each on 16 vCPUs (AMD EPYC, Intel Xeon).", "searches for saddles and their ends with a learned potential, and not DFT (119 atoms): 16 s on one shared H100.", "rev-vdW-DF2 force constants of an adsorbate by finite differences in our DFT code, 2 runs (119 atoms): 643 to 1,021 s each on 16 vCPUs (AMD EPYC, Intel Xeon)."]}